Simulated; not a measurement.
{"formula": "C12H10N4O6", "space_group": "C2/c", "property": "electric field gradients and quadrupole couplings", "method": {"name": "r²SCAN+rVV10", "program": "dft", "known_error": "In our tests on 74 crystals, 83 quadrupole couplings of various elements lay typically 10% from the measured ones, and within 25% four times in five, though small ones can be far off."}, "notes": ["The gradients are for atoms at rest. Vzz is the tensor's principal value of largest size. A coupling is the size of eQVzz/h, for the isotope's tabulated quadrupole moment Q (Stone, IAEA, INDC(NDS)-0833, 2021). A site's number counts its element's sites in the structure's order.", "Our tests had no ²H, and no ¹⁴N in a molecule. Where water or a CH₃, NH₃ or NH₄ group turns, a measured coupling is an average, and can be far smaller."], "caution": "The crystal's structure or ground state is in some doubt; see the notes after the results.", "structure": {"cell": {"a": 12.196, "b": 7.128, "c": 15.109, "beta": 109.29}, "sites": [["C", "8f", 0.0543, 0.0323, 0.2895], ["C", "8f", 0.1368, 0.4709, 0.468], ["C", "8f", 0.1516, 0.0364, 0.9508], ["C", "8f", 0.1605, 0.099, 0.2868], ["C", "8f", 0.2389, 0.4015, 0.6374], ["C", "8f", 0.2436, 0.4702, 0.5523], ["H", "8f", 0.0849, 0.3468, 0.4683], ["H", "8f", 0.0826, 0.4076, 0.9697], ["H", "8f", 0.1379, 0.0887, 0.0135], ["H", "8f", 0.1597, 0.3439, 0.6437], ["H", "8f", 0.1566, 0.4764, 0.4029], ["O", "8f", 0.0407, 0.1057, 0.6181], ["O", "8f", 0.087, 0.2851, 0.1556], ["O", "8f", 0.2431, 0.3404, 0.8171], ["N", "8f", 0.0533, 0.0391, 0.8738], ["N", "8f", 0.1677, 0.186, 0.2013]], "relaxed_in": "r²SCAN+rVV10", "starting_structure": "a measured one from the Crystallography Open Database"}, "values": {"sites": {"C1": {"Vzz_1e21_V_per_m2": 1.49, "asymmetry": 0.62}, "C2": {"Vzz_1e21_V_per_m2": 1.22, "asymmetry": 0.38}, "C3": {"Vzz_1e21_V_per_m2": -2.94, "asymmetry": 0.06}, "C4": {"Vzz_1e21_V_per_m2": -2.76, "asymmetry": 0.67}, "C5": {"Vzz_1e21_V_per_m2": 3.08, "asymmetry": 0.33}, "C6": {"Vzz_1e21_V_per_m2": 3.42, "asymmetry": 0.05}, "H1": {"Vzz_1e21_V_per_m2": 2.79, "asymmetry": 0.03, "isotope": "2H", "quadrupole_coupling_size_MHz": 0.193, "highest_NQR_line_MHz": 0.146}, "H2": {"Vzz_1e21_V_per_m2": 2.74, "asymmetry": 0.03, "isotope": "2H", "quadrupole_coupling_size_MHz": 0.189, "highest_NQR_line_MHz": 0.143}, "H3": {"Vzz_1e21_V_per_m2": 2.81, "asymmetry": 0.09, "isotope": "2H", "quadrupole_coupling_size_MHz": 0.194, "highest_NQR_line_MHz": 0.15}, "H4": {"Vzz_1e21_V_per_m2": 2.71, "asymmetry": 0.07, "isotope": "2H", "quadrupole_coupling_size_MHz": 0.187, "highest_NQR_line_MHz": 0.144}, "H5": {"Vzz_1e21_V_per_m2": 2.81, "asymmetry": 0.04, "isotope": "2H", "quadrupole_coupling_size_MHz": 0.194, "highest_NQR_line_MHz": 0.148}, "O1": {"Vzz_1e21_V_per_m2": 25.2, "asymmetry": 0.53, "isotope": "17O", "quadrupole_coupling_size_MHz": 15.6, "highest_NQR_line_MHz": 4.46}, "O2": {"Vzz_1e21_V_per_m2": -22.1, "asymmetry": 0.63, "isotope": "17O", "quadrupole_coupling_size_MHz": 13.7, "highest_NQR_line_MHz": 3.85}, "O3": {"Vzz_1e21_V_per_m2": -22.4, "asymmetry": 0.62, "isotope": "17O", "quadrupole_coupling_size_MHz": 13.8, "highest_NQR_line_MHz": 3.9}, "N1": {"Vzz_1e21_V_per_m2": 2.96, "asymmetry": 0.29, "Vzz_axis": "towards a neighbouring O", "isotope": "14N", "quadrupole_coupling_size_MHz": 1.46, "highest_NQR_line_MHz": 1.2}, "N2": {"Vzz_1e21_V_per_m2": -2.13, "asymmetry": 0.15, "Vzz_axis": "at 62° to its shortest bond (to O)", "isotope": "14N", "quadrupole_coupling_size_MHz": 1.05, "highest_NQR_line_MHz": 0.828}}}, "ground_state": {"method": "r²SCAN+rVV10", "program": "dft", "energy_above_hull_meV_per_atom": 538, "magnetic_order": "none"}, "notes_on_the_results": {"notes": ["By Löwdin's projections, N1's p orbital along the axis of Vzz holds 1.03 electrons, and the two across it 1.25 each on average; N2's p orbital along the axis of Vzz holds 1.13 electrons, and the two across it 1.06 each on average. These counts move charge from anions to cations, so they compare only between sites with like neighbours, and to about 0.03 electron. In our tests such counts followed large changes of a gradient, but not always those of about 10%.", "The remaining notes are on the crystal's structure and ground state.", "In our tests on crystals of molecules, so narrow a gap in r²SCAN+rVV10 was typically 25 to 40% narrower than HSE06's, which may itself be too narrow."]}, "run_times": {"this_property": ["r²SCAN+rVV10 single point with electric field gradients (64 atoms, 72 k-points): 37 s on 16 vCPUs (Intel Xeon).", "r²SCAN+rVV10 single point (64 atoms, 72 k-points): 51 s on 16 vCPUs (Intel Xeon).", "Together these used 23 vCPU-minutes."]}}